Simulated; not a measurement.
{"material": "amorphous Ta₀.₈Y₀.₂O₂.₃ on Si", "family": "amorphous insulators on silicon, germanium and other cubic channels", "design": {"channel": "Si", "host": "Ta", "guest": "Y", "share": 0.2, "nitrogen": 0}, "what": "one cell of amorphous Ta₀.₈Y₀.₂O₂.₃", "formula": "Ta24Y6O69", "method": "Quenched from the melt with the learned potential PET-MAD, which also gave the vibrations, and relaxed with its cell in r²SCAN (our DFT code). The gap with vibrations is from one snapshot, so its difference from the gap at rest is noisy. A gap is at Γ. It passes over one filled level for every 20 anions, and up to as many empty ones that are spread over fewer than ten atoms. The optical permittivity is from r²SCAN in VASP.", "check_against_measurements": {"summary": "This method failed its check, against internal photoemission from one group on 12 channels and photoemission from seven groups on silicon. Between channels, a change in the insulator's conduction edge over the channel's valence edge was 0.68 eV off (root mean square), where 0.5 was allowed and predicting no change gives 0.70. A change of insulator was 0.69 eV off for electrons, against 0.64, and 0.87 for holes, against 0.92. Without silica, both were about twice as far off as predicting no change. Against internal photoemission, the conduction edges of insulators other than silica lay 0.5 eV too low on silicon, on average, and 0.5 eV too high on germanium. Barriers for holes were 0.7 eV too high on average, and Al₂O₃'s and HfO₂'s on silicon 0.9 to 2.3 eV too high. Nine of the alloy channels weren't compared, SiGe among them. The channel's gap, which the barrier for electrons subtracts, is unchecked, as are the density, the permittivity and the bonds.", "properties": {}}, "caveats": ["By our own rule, a cell is partly crystallised if its cations' strongest Bragg peak is over half a perfect crystal's. Glassy ones have 0.15 to 0.4 of it, and some lie between.", "The hybrid's gaps of these glasses can miss those of real films by about 2 eV either way. Silica's is 9.9 eV against a measured 8.9 (Afanas'ev and Stesmans, 2000)."], "quench_ps": 13.8, "partly_crystallised": false, "density_g_cm3": 6.629, "optical_permittivity_zz": 3.789, "gap_ev": {"r2scan": 4.024, "hse06": 5.085, "dielectric_dependent_pbe0": 5.981, "dielectric_dependent_pbe0_with_vibrations": 5.933}, "cations": {"Ta": {"anions_around": 5.5, "median_bond_angstrom": 1.949}, "Y": {"anions_around": 7.0, "median_bond_angstrom": 2.334}}, "largest_force_left_ev_angstrom": 0.024, "structure_from_learned_potential": {"lattice_angstrom": [[11.462, 0.0, 0.0], [0.0, 11.462, 0.0], [0.0, 0.0, 11.462]], "sites_fractional": [["O", 0.0184, 0.5891, 0.0585], ["Y", 0.4515, 0.3492, 0.9016], ["O", 0.9315, 0.458, 0.5934], ["O", 0.7915, 0.6115, 0.0214], ["Ta", 0.2253, 0.323, 0.3587], ["O", 0.8743, 0.9536, 0.7483], ["O", 0.0851, 0.3721, 0.4439], ["Ta", 0.9232, 0.2791, 0.6011], ["O", 0.1497, 0.584, 0.606], ["O", 0.5145, 0.5141, 0.3406], ["Ta", 0.607, 0.7175, 0.5911], ["O", 0.3994, 0.0024, 0.744], ["O", 0.2941, 0.4273, 0.7795], ["O", 0.3153, 0.439, 0.4546], ["O", 0.4908, 0.1547, 0.8802], ["Ta", 0.9786, 0.832, 0.7886], ["Ta", 0.4013, 0.648, 0.0698], ["Ta", 0.7972, 0.0422, 0.1025], ["O", 0.8623, 0.9032, 0.0474], ["Ta", 0.038, 0.5302, 0.4985], ["O", 0.3005, 0.3863, 0.2296], ["O", 0.0688, 0.664, 0.8307], ["O", 0.236, 0.3018, 0.9946], ["Ta", 0.9121, 0.8034, 0.3799], ["O", 0.5948, 0.2486, 0.3355], ["O", 0.8145, 0.1303, 0.2445], ["O", 0.6452, 0.987, 0.1446], ["O", 0.1649, 0.8162, 0.1592], ["O", 0.556, 0.9456, 0.9233], ["O", 0.2874, 0.7209, 0.7437], ["O", 0.9323, 0.648, 0.445], ["O", 0.0676, 0.2846, 0.6958], ["Ta", 0.2422, 0.0413, 0.8197], ["O", 0.4001, 0.8017, 0.1641], ["O", 0.5239, 0.79, 0.7162], ["O", 0.2734, 0.5905, 0.9532], ["O", 0.4447, 0.7273, 0.9339], ["O", 0.3059, 0.9299, 0.9299], ["O", 0.0131, 0.3271, 0.0605], ["O", 0.305, 0.1918, 0.4046], ["Ta", 0.3877, 0.0393, 0.4343], ["Ta", 0.0312, 0.9178, 0.0907], ["Ta", 0.7931, 0.9944, 0.6072], ["O", 0.1081, 0.5689, 0.3262], ["O", 0.972, 0.0854, 0.0845], ["O", 0.6746, 0.4282, 0.1549], ["Y", 0.5864, 0.8194, 0.2694], ["O", 0.2979, 0.1986, 0.7657], ["Ta", 0.9302, 0.5906, 0.9205], ["Y", 0.1974, 0.8003, 0.5839], ["O", 0.8929, 0.9179, 0.4879], ["O", 0.7056, 0.8517, 0.5867], ["O", 0.8586, 0.4693, 0.847], ["O", 0.865, 0.7301, 0.8438], ["O", 0.8018, 0.2857, 0.6973], ["O", 0.126, 0.1456, 0.8928], ["O", 0.5218, 0.2512, 0.0683], ["Ta", 0.1718, 0.3096, 0.8195], ["Ta", 0.1898, 0.7035, 0.2963], ["O", 0.4823, 0.5803, 0.6007], ["O", 0.141, 0.2327, 0.2325], ["O", 0.8361, 0.2986, 0.4503], ["Ta", 0.3032, 0.9404, 0.1503], ["O", 0.7651, 0.7872, 0.3181], ["O", 0.5466, 0.3051, 0.7264], ["O", 0.2758, 0.6118, 0.1752], ["O", 0.7231, 0.1303, 0.9902], ["Ta", 0.518, 0.1445, 0.7067], ["O", 0.609, 0.4698, 0.8996], ["O", 0.1014, 0.7951, 0.4011], ["O", 0.9674, 0.8817, 0.2418], ["O", 0.7101, 0.6042, 0.6321], ["O", 0.2832, 0.9824, 0.3001], ["O", 0.4681, 0.1301, 0.5529], ["Y", 0.1601, 0.4746, 0.0776], ["O", 0.1698, 0.026, 0.0915], ["Ta", 0.6513, 0.5392, 0.0479], ["O", 0.319, 0.9338, 0.5284], ["Y", 0.7082, 0.4447, 0.7358], ["O", 0.5683, 0.6661, 0.1267], ["O", 0.9152, 0.1166, 0.5847], ["O", 0.4565, 0.4899, 0.0593], ["O", 0.1537, 0.9536, 0.723], ["O", 0.4193, 0.0468, 0.1091], ["Ta", 0.5546, 0.0967, 0.0233], ["Ta", 0.738, 0.1938, 0.3742], ["Y", 0.4991, 0.3669, 0.2224], ["Ta", 0.1054, 0.2032, 0.0757], ["O", 0.5436, 0.7217, 0.4375], ["Ta", 0.4483, 0.8636, 0.8405], ["O", 0.3078, 0.6943, 0.4129], ["O", 0.6607, 0.0707, 0.6978], ["O", 0.5092, 0.9681, 0.36], ["O", 0.0595, 0.8748, 0.9347], ["O", 0.0988, 0.453, 0.8725], ["Ta", 0.212, 0.5871, 0.7963], ["O", 0.0201, 0.7857, 0.6429], ["Ta", 0.4185, 0.5679, 0.4535], ["O", 0.711, 0.0745, 0.4751]]}, "structure_after_r2scan": {"lattice_angstrom": [[11.602, -0.107, -0.156], [-0.107, 11.297, -0.019], [-0.156, -0.019, 11.433]], "sites_fractional": [["O", 0.0225, 0.5958, 0.059], ["Y", 0.4566, 0.348, 0.8962], ["O", 0.9398, 0.4646, 0.5963], ["O", 0.7926, 0.6132, 0.0223], ["Ta", 0.2229, 0.3259, 0.3584], ["O", 0.8817, 0.9572, 0.7435], ["O", 0.0833, 0.3703, 0.4494], ["Ta", 0.9267, 0.2831, 0.5979], ["O", 0.1573, 0.589, 0.6107], ["O", 0.5101, 0.5059, 0.3469], ["Ta", 0.6091, 0.7156, 0.5946], ["O", 0.391, 0.9995, 0.7434], ["O", 0.2945, 0.4334, 0.7883], ["O", 0.3083, 0.4434, 0.4592], ["O", 0.4891, 0.1518, 0.8769], ["Ta", 0.983, 0.8335, 0.7819], ["Ta", 0.4042, 0.6482, 0.0718], ["Ta", 0.7945, 0.0352, 0.1022], ["O", 0.8595, 0.8939, 0.0527], ["Ta", 0.0438, 0.5311, 0.4984], ["O", 0.303, 0.3842, 0.2323], ["O", 0.0706, 0.6683, 0.8302], ["O", 0.2286, 0.3035, 0.0008], ["Ta", 0.9129, 0.8004, 0.3792], ["O", 0.5951, 0.2446, 0.3311], ["O", 0.8152, 0.1291, 0.2424], ["O", 0.6427, 0.9833, 0.146], ["O", 0.1642, 0.8135, 0.1563], ["O", 0.5393, 0.9415, 0.9255], ["O", 0.293, 0.7342, 0.756], ["O", 0.9344, 0.6398, 0.4343], ["O", 0.0676, 0.2855, 0.6993], ["Ta", 0.2405, 0.0406, 0.8217], ["O", 0.4021, 0.8062, 0.1575], ["O", 0.5279, 0.7953, 0.7157], ["O", 0.2712, 0.5998, 0.9598], ["O", 0.4539, 0.7186, 0.9326], ["O", 0.3006, 0.9312, 0.9353], ["O", 0.0062, 0.3273, 0.041], ["O", 0.3011, 0.1921, 0.3998], ["Ta", 0.3851, 0.0384, 0.4317], ["Ta", 0.0285, 0.9158, 0.0922], ["Ta", 0.7957, 0.9965, 0.6034], ["O", 0.1146, 0.5615, 0.3218], ["O", 0.9663, 0.0829, 0.0811], ["O", 0.6744, 0.4319, 0.1598], ["Y", 0.5874, 0.8222, 0.2724], ["O", 0.2949, 0.2027, 0.7725], ["Ta", 0.9286, 0.5968, 0.9229], ["Y", 0.1952, 0.8009, 0.585], ["O", 0.8927, 0.9154, 0.4883], ["O", 0.7095, 0.8498, 0.5862], ["O", 0.8637, 0.4696, 0.8491], ["O", 0.8672, 0.7333, 0.8392], ["O", 0.8079, 0.2857, 0.6933], ["O", 0.125, 0.1425, 0.8929], ["O", 0.5265, 0.2515, 0.0627], ["Ta", 0.1717, 0.3097, 0.8253], ["Ta", 0.1912, 0.703, 0.2947], ["O", 0.4795, 0.5826, 0.6048], ["O", 0.1254, 0.2489, 0.2297], ["O", 0.8343, 0.3049, 0.4477], ["Ta", 0.3024, 0.9424, 0.1416], ["O", 0.7664, 0.7873, 0.3161], ["O", 0.5526, 0.3009, 0.7256], ["O", 0.2829, 0.6115, 0.1798], ["O", 0.7197, 0.1211, 0.987], ["Ta", 0.5221, 0.1372, 0.7068], ["O", 0.6139, 0.4673, 0.9021], ["O", 0.1044, 0.7892, 0.4026], ["O", 0.9714, 0.8826, 0.2463], ["O", 0.7093, 0.6008, 0.6374], ["O", 0.2854, 0.9786, 0.2946], ["O", 0.4649, 0.1315, 0.554], ["Y", 0.1601, 0.4771, 0.0811], ["O", 0.1641, 0.0293, 0.0977], ["Ta", 0.6517, 0.5424, 0.0515], ["O", 0.315, 0.9344, 0.5263], ["Y", 0.7109, 0.4395, 0.7395], ["O", 0.5703, 0.6676, 0.1335], ["O", 0.9185, 0.1189, 0.5771], ["O", 0.4595, 0.4888, 0.0573], ["O", 0.1481, 0.9481, 0.726], ["O", 0.4191, 0.0528, 0.1117], ["Ta", 0.5533, 0.0915, 0.0214], ["Ta", 0.739, 0.1949, 0.3694], ["Y", 0.4984, 0.3631, 0.2198], ["Ta", 0.0953, 0.2051, 0.073], ["O", 0.5463, 0.719, 0.4393], ["Ta", 0.4364, 0.8516, 0.8333], ["O", 0.311, 0.6972, 0.4117], ["O", 0.6626, 0.0664, 0.6949], ["O", 0.5073, 0.9672, 0.3659], ["O", 0.0553, 0.8774, 0.936], ["O", 0.1048, 0.4593, 0.8722], ["Ta", 0.2116, 0.5908, 0.8], ["O", 0.0173, 0.7816, 0.6359], ["Ta", 0.4182, 0.5693, 0.4544], ["O", 0.7127, 0.0735, 0.4704]]}, "run_times": ["r²SCAN and HSE06 on the channel's crystal in our DFT code (8 atoms): 26 s on 16 vCPUs (Intel Xeon).", "melt, quench and vibrations of the glass with PET-MAD, 6 runs (99 atoms): 1,159 to 2,492 s each on 4 vCPUs (AMD EPYC, Intel Xeon).", "r²SCAN relaxation of the glass in our DFT code, 6 runs (99 atoms): 208 to 518 s each on 16 vCPUs (AMD EPYC, Intel Xeon).", "levels of the glass in our DFT code, once with HSE06 and twice with dielectric-dependent PBE0, 6 runs (99 atoms): 199 to 825 s each on 16 vCPUs (AMD EPYC, Intel Xeon).", "melt and quench of the insulator on the channel with PET-MAD, 10 runs (216 atoms): 879 to 1,238 s each on 16 vCPUs (AMD EPYC).", "r²SCAN relaxation of the stack in our DFT code, 10 runs (216 atoms): 100 to 479 s each on 16 vCPUs (Intel Xeon)."]}